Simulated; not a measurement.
{"formula": "CrRu", "space_group": "Cmmm", "property": "relaxed structure and formation energy", "method": {"name": "r²SCAN", "program": "dft", "known_error": "On magnetic metals in our tests, it missed measured formation enthalpies by 0.08 eV per atom and volumes by 2% on average. Its competing phases and elements may have used any of our builds. Put on one zero, their energies agreed within 0.13 meV per atom in nine of ten, but about one magnetic run in fifty ended in another state."}, "notes": ["A learned potential took the relaxation's first steps, and DFT finished it. No distortion of lower symmetry was looked for, except any that an order of spins or orbitals brings, so the crystal may be unstable against one.", "The hull is built from a list of measured and predicted phases of these elements, in the same method. Most of those were relaxed by a learned potential and then loosely by DFT, which in a few left the potential's cell as it was.", "In our tests the cohesive energies of 22 transition metals missed by 0.4 eV per atom on average, and a compound carries its elements' errors in proportion.", "The states at the Fermi level are averaged over about 0.1 eV.", "The formation energy is relative to antiferromagnetic bcc Cr and hcp Ru.", "r²SCAN puts the magnetic metals Cr, Fe and Co too low in energy beside many of their compounds, so one that has been made can seem unstable, most of all where that element is among its competing phases. In our tests, the formation energies of CoSb, Co₂P, Zr₂Co, HfCo₂, FeGe, FeSi and Cr₃Si lay about 0.1 to 0.2 eV per atom above measured ones, but those of Pt's alloys with Cr or Fe (CrPt₃, FePt, FePt₃ and Fe₃Pt) lay about as far below.", "r²SCAN can give a metal moments that are too large, or that the real one lacks, and can choose the wrong order."], "caution": "Some of these results are doubtful; see the notes after them.", "values": {"formation_energy_eV_per_atom": 0.136, "energy_above_hull_meV_per_atom": 136, "cohesive_energy_eV_per_atom": 4.76, "band_gap_eV": 0.0, "states_at_fermi_level_per_eV_per_atom": 0.75, "unenhanced_sommerfeld_coefficient_mJ_per_K2_per_mol_of_atoms": 1.76, "density_g_per_cm3": 9.78, "volume_Å3_per_atom": 13.0, "magnetic_order": "antiferromagnetic", "kind_of_order_is_decided_in_this_method": true, "net_moment_μB_per_formula_unit": 0.0, "dimensions_of_bonding": 3, "is_polar": false, "nearest_neighbours_Å": {"Cr–Cr": 2.42, "Cr–Ru": 2.59}, "neighbours": {"Cr": "3 Cr (1 at 2.42 and 2 at 2.80 Å) and 8 Ru (4 at 2.59 and 4 at 2.60 Å)", "Ru": "8 Cr (4 at 2.59 and 4 at 2.60 Å) and 5 Ru (1 at 2.72, 2 at 2.80 and 2 at 2.96 Å)"}, "lowest_mixture_of_other_formulas": [{"formula": "Cr", "share_of_atoms": 0.5}, {"formula": "Ru", "share_of_atoms": 0.5}], "energy_above_that_mixture_meV_per_atom": 136}, "structure": {"cell": {"a": 5.843, "b": 6.358, "c": 2.799}, "sites": [["Cr", "4g", 0.2073, 0, 0], ["Ru", "4j", 0, 0.2859, 0.5]], "relaxed_in": "r²SCAN", "before_relaxation": {"source": "a calculated one from the Alexandria database", "space_group": "Cmmm", "cell": {"a": 5.744, "b": 6.492, "c": 2.765}, "sites": [["Cr", "4g", 0.1996, 0, 0], ["Ru", "4j", 0, 0.2843, 0.5]]}}, "notes_on_the_results": {"notes": ["Another structure of this formula, one built by analogy in space group Pm-3m, lies 31 meV per atom above the crystal.", "In its magnetic order, a distortion shifts atoms by up to 0.01 Å, which is averaged out in the structure that is given."]}, "run_times": {"relaxation_and_ground_state": ["The learned potential PET-OMat, first guess at the structure, which DFT may not use (4 atoms): 10 s on 4 vCPUs (AMD EPYC).", "r²SCAN single point, 30 runs: from 6 s (4 atoms, 640 k-points, light settings) to 34 s (8 atoms, 320 k-points, spin-polarised, light settings) on 4 vCPUs (AMD EPYC), summing to 8.8 min.", "r²SCAN single point, 6 runs (spin-polarised): from 11 s (16 atoms, 180 k-points, light settings) to 62 s (16 atoms, 1,152 k-points) on 16 vCPUs (AMD EPYC), summing to 2.5 min.", "r²SCAN relaxation (4 atoms, 800 k-points, 6 steps): 13 s on 4 vCPUs (AMD EPYC).", "r²SCAN relaxation, 9 runs: from 10 s (4 atoms, 700 k-points, spin-polarised, 6 steps) to 39 s (16 atoms, 240 k-points, spin-polarised, 9 steps) on 16 vCPUs (AMD EPYC), summing to 3.0 min.", "r²SCAN single point, 4 runs (4 atoms, spin-polarised, light settings): from 15 s (576 k-points) to 20 s (600 k-points) on 4 vCPUs (AMD EPYC), summing to 71 s.", "r²SCAN single point with band energies (16 atoms, 1,152 k-points, bands at 171 k-points, spin-polarised): 80 s on 16 vCPUs (AMD EPYC).", "Together these used 2.5 vCPU-hours."]}}